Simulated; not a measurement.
{"formula": "ZnInGaTe2Se2", "space_group": "C2", "property": "phonon spectrum", "method": {"name": "harmonic phonons by finite displacements in r²SCAN+rVV10", "program": "The DFT code for the forces and phonopy 4.13 for the dynamical matrices, with our own scripts for the force constants, their interpolation and the sums", "known_error": "In our tests of r²SCAN on insulators without moments, the highest optical frequency at Γ, without any longitudinal shift, was typically 1.3% from the measured one (91 crystals) and the entropy at 298 K 1.2% (62), with nine in ten within about 6 and 4%, but one soft polar mode was 30% too low. Those tests had phonopy's usual interpolation, and not this one, which hasn't been tested against measurement. It's least sure for the softest sound waves, which it can make too stiff or too soft, and so for the displacements, above all in layers, chains or molecules."}, "notes": ["The force constants are from frozen waves at 6 distinct wavevectors, on a superlattice that is at least 11 Å across.", "The LO–TO splitting is from Born charges and ε∞ found by perturbation theory with r²SCAN.", "The optical frequencies at Γ are without the shift of the longitudinal modes.", "The sums over the modes are given whether or not the crystal survives to each temperature, and leave out anharmonicity and thermal expansion.", "An instability between the calculated wavevectors could be missed, as could a weak one to a uniform strain.", "The Debye temperature is that of a Debye spectrum with the same mean frequency, and can lie far from the usual one, which rests on the sound waves.", "Wavevectors q are in the reciprocal axes of the conventional cell. After ≡ comes the shortest equivalent one.", "The values leave out spin–orbit coupling.", "The remaining notes are on the crystal's structure and ground state.", "The gap in r²SCAN+rVV10 is typically 20 to 30% too narrow, by our tests.", "With spin–orbit coupling a gap in r²SCAN+rVV10 is usually too narrow, so it needn't be nearer the real one than the gap without."], "structure": {"cell": {"a": 8.259, "b": 11.351, "c": 5.954, "beta": 133.82}, "sites": [["Zn", "2a", 0, 0, 0], ["In", "2a", 0, 0.503, 0], ["Ga", "2b", 0, 0.7655, 0.5], ["Te", "4c", 0.2184, 0.1463, 0.4764], ["Se", "4c", 0.2372, 0.8701, 0.9943]], "relaxed_in": "r²SCAN+rVV10", "starting_structure": "a calculated one from the Open Quantum Materials Database"}, "values": {"has_imaginary_modes": false, "highest_frequency_cm-1": 250, "optical_frequencies_at_gamma_cm-1": [58, 69, 71, 77, 86, 101, 125, 150, 163, 164, 173, 186, 196, 198, 203, 209, 220, 237], "highest_longitudinal_frequency_at_gamma_cm-1": 250, "frequencies_at_zone_boundary_cm-1": {"q = (0, 0, 1/2)": [33, 42, 52, 53, 57, 60, 74, 76, 117, 133, 150, 156, 164, 174, 193, 199, 200, 203, 211, 227, 240], "q = (1, 0, 1/2)": [36, 42, 43, 48, 53, 70, 72, 89, 103, 134, 155, 158, 167, 176, 185, 191, 198, 205, 210, 232, 244], "q = (1/2, 1/2, 1/2)": [36, 53, 57, 64, 65, 72, 74, 85, 97, 126, 135, 154, 168, 178, 186, 193, 201, 207, 209, 230, 245], "q = (1/2, 1/2, 0)": [38, 53, 56, 63, 66, 72, 77, 81, 99, 127, 133, 155, 169, 177, 185, 192, 201, 207, 211, 230, 244], "q = (1, 0, 0) ≡ (0, 1, 0)": [47, 49, 56, 57, 58, 64, 72, 77, 89, 118, 152, 162, 163, 174, 191, 197, 198, 206, 228, 231, 243]}, "dispersion_cm-1": {"(ζ, 0, 0)": {"ζ = 0": [0, 0, 0, 58, 71, 71, 77, 87, 101, 125, 150, 163, 166, 176, 186, 196, 203, 207, 209, 225, 246], "ζ = 1/4*": [29, 30, 41, 58, 68, 72, 77, 82, 101, 124, 146, 159, 169, 176, 186, 194, 201, 207, 210, 227, 245], "ζ = 1/2*": [41, 49, 53, 57, 72, 73, 76, 81, 99, 127, 136, 154, 170, 177, 186, 192, 202, 208, 210, 229, 244], "ζ = 3/4*": [46, 52, 54, 59, 62, 67, 75, 80, 92, 122, 146, 154, 168, 175, 192, 193, 201, 206, 219, 230, 243], "ζ = 1": [47, 49, 56, 57, 58, 64, 72, 77, 89, 118, 152, 162, 163, 174, 191, 197, 198, 206, 228, 231, 243]}, "(0, ζ, 0)": {"ζ = 0": [0, 0, 0, 58, 69, 71, 77, 86, 102, 126, 150, 164, 165, 173, 186, 198, 199, 208, 220, 229, 237], "ζ = 1/4*": [15, 16, 23, 58, 69, 69, 75, 85, 100, 126, 152, 163, 164, 173, 188, 197, 200, 207, 222, 228, 238], "ζ = 1/2*": [29, 31, 45, 59, 64, 68, 70, 81, 96, 125, 155, 158, 165, 172, 190, 196, 202, 204, 225, 228, 240], "ζ = 3/4*": [41, 43, 58, 59, 63, 64, 66, 78, 92, 121, 153, 160, 164, 173, 191, 196, 200, 205, 228, 229, 242], "ζ = 1": [47, 49, 56, 57, 58, 64, 72, 77, 89, 118, 152, 162, 163, 174, 191, 197, 198, 206, 228, 231, 243]}, "(0, 0, ζ)": {"ζ = 0": [0, 0, 0, 58, 71, 72, 77, 87, 101, 125, 150, 163, 165, 183, 191, 196, 198, 203, 209, 220, 250], "ζ = 1/8*": [17, 23, 29, 57, 66, 73, 77, 82, 105, 124, 148, 161, 168, 182, 190, 196, 198, 203, 208, 221, 249], "ζ = 1/4*": [30, 44, 49, 52, 61, 70, 71, 78, 112, 123, 147, 157, 170, 179, 190, 197, 199, 204, 207, 223, 246], "ζ = 3/8*": [35, 47, 52, 57, 58, 62, 67, 79, 116, 127, 152, 154, 166, 176, 192, 198, 201, 202, 209, 226, 242], "ζ = 1/2": [33, 42, 52, 53, 57, 60, 74, 76, 117, 133, 150, 156, 164, 174, 193, 199, 200, 203, 211, 227, 240]}}, "density_of_states": {"bin_width_cm-1": 20, "percent_of_modes": [0, 4, 13, 17, 5, 2, 6, 8, 10, 11, 13, 5, 5]}, "mean_frequency_cm-1": 134, "mean_frequency_by_element_cm-1": {"Zn": 139, "In": 121, "Ga": 170, "Te": 111, "Se": 145}, "debye_temperature_of_the_mean_frequency_K": 258, "widest_gap_cm-1": 0, "zero_point_energy_meV_per_atom": 25.0, "vibrational_free_energy_meV_per_atom": {"50 K": 24, "100 K": 18, "200 K": -7, "298 K": -44, "600 K": -199, "1000 K": -465}, "vibrational_entropy_J_per_K_mol_atoms": {"50 K": 6.7, "100 K": 16.5, "200 K": 30.9, "298 K": 40.2, "600 K": 57.3, "1000 K": 69.9}, "isochoric_heat_capacity_J_per_K_mol_atoms": {"50 K": 10.3, "100 K": 18.0, "200 K": 22.7, "298 K": 23.9, "600 K": 24.7, "1000 K": 24.8}, "isochoric_specific_heat_at_298_K_J_per_g_K": 0.252, "mean_on_site_force_constant_N_per_m": {"Zn": 88, "In": 128, "Ga": 142, "Te": 117, "Se": 118}, "rms_displacement_along_one_axis_at_298_K_Å": {"Zn": 0.124, "In": 0.115, "Ga": 0.115, "Te": 0.11, "Se": 0.113}, "rms_displacement_along_one_axis_at_0_K_Å": {"Zn": 0.05, "In": 0.042, "Ga": 0.046, "Te": 0.041, "Se": 0.045}, "rms_displacement_by_axis_at_298_K_Å": {"Zn": {"a": 0.122, "b": 0.125, "c": 0.121}, "In": {"a": 0.113, "b": 0.121, "c": 0.115}, "Ga": {"a": 0.111, "b": 0.106, "c": 0.121}, "Te": {"a": 0.11, "b": 0.114, "c": 0.11}, "Se": {"a": 0.105, "b": 0.111, "c": 0.112}}}, "ground_state": {"method": "r²SCAN+rVV10", "program": "dft", "energy_above_hull_meV_per_atom": 28, "magnetic_order": "none"}, "notes_on_the_results": {"notes": ["For the interpolation, each force constant, apart from the dipoles' part, which is summed by Ewald's method, is shared among its pair's periodic images, with weights that fall as the seventh power of their distance, and the shares are then adjusted to meet Born and Huang's conditions of rotational invariance and zero stress. That leaves the modes at the superlattice's own wavevectors as they were calculated.", "The zone's boundary is listed only where a wave doubles the cell. The softest mode there has 49% of its kinetic energy on Te, 17% on In, 13% on Se and 12% on Ga.", "The spectrum has no gap wider than 6 cm⁻¹.", "The dispersion's lines are in the reciprocal axes of the conventional cell, and run from Γ up to the wave that doubles the primitive cell. A point with * is interpolated, which is least sure for the lowest branches, and can make a real mode imaginary, or an imaginary one real. At ζ = 0 the longitudinal modes have their shift for that direction."]}, "run_times": {"this_property": ["r²SCAN+rVV10 single point, 25 runs (7 atoms, 128 k-points): 31 to 54 s each on 4 vCPUs (Intel Xeon), summing to 19 min.", "r²SCAN+rVV10 single point, 78 runs (14 atoms, 64 k-points): 11 to 46 s each on 16 vCPUs, summing to 37 min.", "r²SCAN DFPT permittivity and Born charges with their ground state (7 atoms, 128 k-points, 432-point k-mesh for the density and further k-points of its own for the field's response): 72 s on 16 vCPUs (AMD EPYC).", "phonopy, phonon spectrum and thermal properties from given force constants (7 atoms): 2 s on 4 vCPUs (AMD EPYC).", "phonopy, phonon spectrum and thermal properties from given force constants (7 atoms): 12 s on 1 vCPU (Intel Xeon).", "phonopy, phonon density of states from given force constants (7 atoms): 5 s on 1 vCPU (Intel Xeon).", "phonopy, phonon dispersion from given force constants (7 atoms): 1 s on 1 vCPU (Intel Xeon).", "Together these used 12 vCPU-hours."]}}